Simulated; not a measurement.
{"molecule": "FeI", "what": "The cross section and rate for the ionisation of iron monoiodide by electrons, with its polarisability, in the gas", "formula": "FeI", "about": "Each species is calculated as one molecule in vacuum, in its lowest form found. Molecules are chosen to fill series, and some have never been made.", "series": ["The ions of MI, in the gas", "The ions of FeX, in the gas", "The ions of FeIₙ, in the gas", "The ions of FeI(CO)ₙ, in the gas"], "method": {"structure": "The lowest form found of the neutral, a sextet, from starts that the learned potential OrbMol-v2 proposed. It was relaxed in ωB97X-D3(BJ), in PySCF.", "cross_section": "The binary-encounter-Bethe (BEB) model of Kim and Rudd (Phys. Rev. A 50, 3954), a formula with no fitted constant, on the binding and kinetic energies of Hartree–Fock orbitals from PySCF 2.15.1. Those are in def2-TZVP. The level with the largest share (96%) of the orbital that ωB97X-D3(BJ)'s ion lacks is moved to ωB97M-V's vertical ionisation energy, as is any that lies above that, and the others keep Hartree–Fock's energies, which are often too deep. The rates depend strongly on those levels, so they're rougher than the peak. It's the total over all the ions that a collision gives, but leaves out excitation followed by autoionisation. Orbitals of like energies are listed together. Atoms beyond Ne have that basis uncontracted, and SBKJC core potentials, after Huo and Kim (Chem. Phys. Lett. 319, 576). Ionisation from those cores is left out.", "on_G₀W₀'s_levels": "The same sum, on ωB97X-D3(BJ)'s orbitals in that basis, with their binding energies from PySCF's G₀W₀ (density-fitted, by analytic continuation), and with no level moved. Each estimates a band of the photoelectron spectrum, without spin–orbit coupling, though beyond about 20 eV a real band often breaks up into satellites. Levels that DFT puts deeper than 40 eV only keep DFT's energies, and are marked so. A level's make-up is Löwdin's, in the free atoms' orbitals. Each spin has levels of its own, which only roughly stand for the ion's multiplets.", "dipole_and_polarisability": "ωB97M-V without its VV10 term, in PySCF, with all electrons in x2c-TZVPPall and diffuse functions. The polarisability is the electronic part alone, from the dipole in small static fields."}, "checks_against_measurements": ["On 1 measured peak cross section of a transition metal's compound, BEB on Hartree–Fock's levels is off by 0.30 Å² (2.0%), but that is too few to judge. BEB on G₀W₀'s levels is off by 9.7%.", "The rates, and the cross sections away from the peak, aren't checked.", "On 23 measured first photoelectron bands of transition metals' compounds (mostly closed shells), G₀W₀ is off by a mean of 0.25 eV (2.6%) and at most 0.7 eV, which passes the limit of 5% that was set beforehand. Their deeper levels aren't checked.", "On 16 measured polarisabilities (of hydrides, halides, three metallocenes and OsO4), ωB97M-V is off by a mean of 0.31 Å³ (3.6%), which passes the limit of 6% that was set beforehand, as do its trends. It had no case like this one, so this counts as unchecked."], "doubts": ["Some of these results are doubtful; see the notes after them."], "vertical_ionisation_energy_eV": {"ωB97M-V": 7.62, "PBE0-D3(BJ)": 7.69, "r²SCAN-D4": 7.68, "B2GP-PLYP-D3(BJ)": 7.72, "CCSD(T)": 7.76}, "Hartree–Fock_orbitals_[binding_eV,kinetic_eV,electrons]": [[8.0, 13.7, 1, "moved to the ionisation energy"], [9.8, 13.4, 4], [11.2, 15.6, 1], [11.7, 16.6, 1], [13.9, 183.7, 1], [18.0, 194.9, 1], [19.2, 198.1, 1], [20.0, 195.0, 3], [23.4, 10.5, 1], [23.7, 19.3, 1], [68.6, 102.7, 1], [70.5, 103.0, 2], [81.8, 105.1, 2], [84.0, 106.1, 1], [111.4, 55.8, 1], [122.1, 56.9, 1]], "BEB_cross_section_Å²": {"8 eV": 0.0769, "10 eV": 0.583, "12 eV": 1.89, "15 eV": 3.83, "20 eV": 6.05, "30 eV": 8.35, "50 eV": 9.44, "70 eV": 9.2, "100 eV": 8.44, "200 eV": 6.35, "500 eV": 3.69, "1000 eV": 2.26}, "its_peak": {"eV": 52, "Å²": 9.45}, "BEB_rate_coefficient_for_Maxwellian_electrons_m³_per_s": {"kT = 2 eV": {"value": 9.2e-16, "with_the_methods'_highest_and_lowest_ionisation_energies": [8.7e-16, 9.2e-16]}, "kT = 3 eV": {"value": 5.3e-15, "with_the_methods'_highest_and_lowest_ionisation_energies": [5.1e-15, 5.3e-15]}, "kT = 5 eV": {"value": 2.5e-14, "with_the_methods'_highest_and_lowest_ionisation_energies": [2.4e-14, 2.5e-14]}, "kT = 10 eV": {"value": 9.5e-14, "with_the_methods'_highest_and_lowest_ionisation_energies": [9.4e-14, 9.5e-14]}}, "on_G₀W₀'s_levels": {"G₀W₀_levels_[binding_eV,kinetic_eV,electrons,make-up]": [[7.8, 15.7, 1, "62% Fe 4s, 25% I 5p"], [9.7, 16.5, 4, "96% I 5p"], [10.4, 184.9, 1, "100% Fe 3d"], [11.0, 21.1, 1, "80% I 5p"], [11.3, 24.5, 1, "65% I 5p, 28% Fe 4s"], [13.4, 194.1, 1, "100% Fe 3d"], [14.4, 197.6, 1, "100% Fe 3d"], [15.0, 191.9, 3, "97% Fe 3d"], [20.3, 11.0, 1, "94% I 5s"], [20.6, 12.2, 1, "93% I 5s"], [63.0, 102.9, 3, "100% Fe 3p", "DFT's"], [68.1, 104.5, 2, "100% Fe 3p", "DFT's"], [69.7, 105.2, 1, "100% Fe 3p", "DFT's"], [98.5, 55.7, 1, "100% Fe 3s", "DFT's"], [103.8, 56.5, 1, "100% Fe 3s", "DFT's"]], "BEB_cross_section_Å²": {"8 eV": 0.0293, "10 eV": 0.524, "12 eV": 1.8, "15 eV": 3.68, "20 eV": 5.99, "30 eV": 8.53, "50 eV": 9.84, "70 eV": 9.71, "100 eV": 9.04, "200 eV": 6.95, "500 eV": 4.11, "1000 eV": 2.53}, "its_peak": {"eV": 55, "Å²": 9.87}, "BEB_rate_coefficient_for_Maxwellian_electrons_m³_per_s": {"kT = 2 eV": 8.4e-16, "kT = 3 eV": 5.1e-15, "kT = 5 eV": 2.4e-14, "kT = 10 eV": 9.5e-14}, "agreement": "Its first level, at 7.83 eV, is 2% above ωB97M-V's vertical ionisation energy without its spin–orbit shift. Its peak is 4% above that on Hartree–Fock's levels, and its rate at kT = 3 eV is 5% below theirs."}, "in_ωB97M-V": {"dipole_moment_D": 2.24, "mean_polarisability_Å³": 11.8}, "atoms_in_ωB97X-D3(BJ)_Å": "Fe 0.000 0.000 0.000; I -2.445 -0.273 -0.549", "notes_on_the_results": {"doubts": ["The methods disagree on the spin of FeI: the quartet is lower in ωB97M-V, by up to 0.26 eV. The relaxed FeI is taken as the sextet in every method."]}, "run_times": ["ωB97X-D3(BJ) relaxations of a neutral species, with its vibrations, and its single points in four functionals and with spin–orbit coupling, and its ions at that structure, its Hartree–Fock orbitals and its dipole in small fields, in PySCF (2 atoms): 442 s on 4 vCPUs (AMD EPYC).", "ωB97X-D3(BJ) single points of a neutral and its cation, with the neutral's Hartree–Fock orbitals and G0W0 levels, in PySCF (2 atoms): 22 s on 4 vCPUs (AMD EPYC)."]}